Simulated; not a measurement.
{"formula": "ScSeBr", "space_group": "Pmmn", "property": "orbital make-up of the electronic states", "method": {"name": "r²SCAN+rVV10, with Löwdin's projections of the states", "program": "our DFT code", "known_error": "In our tests on 61 crystals, our DFT code and VASP agreed within 0.05 eV on a centre and 1 point on a share nine times in ten, but another choice of orbitals often changes a share by 10 to 60% of itself, and typically moves a centre by 0.1 eV, or by 0.3 for an early metal's d and 0.7 for a metal's p."}, "notes": ["Our DFT code projects the states on free atoms' orbitals, made orthogonal by Löwdin's method, and our own script averages over energy, so counts and shares are approximate.", "A shell's centre is the mean energy of the middle 80% of its filled states, over all its element's atoms, and its marks are the means around their 10% and 90% points. Its count includes its share of the bonds, so a formally empty shell has one too.", "Energies are from the valence-band top, and states are counted down to −17 eV. A shell may have gaps between its marks, so its centre is a mean and needn't be a level. Weight in a distant band can pull a mark far out, and the centre too.", "The shares of the highest filled and the lowest empty state are means over any states that are degenerate with them. Those within 0.3 eV can differ, since a flatter band nearby can outweigh that state.", "The rest of the states lies in shells that aren't named, such as most elements' outer s, or in no orbital, as between the atoms. Most metals' empty p shells aren't projected on, so their neighbours' counts and shares take in part of that weight.", "The d shell of Sc is wide enough to take in part of the neighbours' states, so its weight in the filled states can be too high.", "These states are calculated without spin–orbit coupling, which would split Br 4p and Se 4p.", "The remaining notes are on the crystal's structure and ground state.", "The gap in r²SCAN+rVV10 is typically 20 to 30% too narrow, by our tests."], "values": {"filled_shells": {"Sc 3d": {"electrons_per_atom": 1.6, "centre_eV": null, "lower_mark_eV": null, "upper_mark_eV": -1.1}, "Se 4p": {"electrons_per_atom": 4.7, "centre_eV": -2.07, "lower_mark_eV": -3.7, "upper_mark_eV": -0.8}, "Br 4p": {"electrons_per_atom": 5.4, "centre_eV": -2.58, "lower_mark_eV": -3.7, "upper_mark_eV": -1.2}}, "shares_within_0.3_eV_of_the_valence_band_top_percent": {"Se 4p": 72, "Br 4p": 16, "Sc 3d": 11, "the rest": 1}, "shares_within_0.3_eV_of_the_conduction_band_bottom_percent": {"Sc 3d": 85, "Se 4p": 6, "Br 4p": 5, "the rest": 5}, "shares_of_the_highest_filled_state_percent": {"Se 4p": 74, "Br 4p": 17, "Sc 3d": 8, "the rest": 1}, "shares_of_the_lowest_empty_state_percent": {"Sc 3d": 84, "Se 4p": 9, "Br 4p": 3, "the rest": 4}}, "structure": {"origin_choice": 2, "cell": {"a": 3.82, "b": 5.36, "c": 7.816}, "sites": [["Sc", "2a", 0.25, 0.25, 0.1339], ["Se", "2b", 0.25, 0.75, 0.1093], ["Br", "2b", 0.25, 0.75, 0.6301]], "relaxed_in": "r²SCAN+rVV10", "starting_structure": "a calculated one, made by putting other elements into a structure from the Materials Project or the Crystallography Open Database and relaxing it with the learned potential PET-OMat"}, "ground_state": {"method": "r²SCAN+rVV10", "program": "our DFT code", "energy_above_hull_meV_per_atom": 2, "magnetic_order": "none"}, "notes_on_the_results": {"notes": ["Part of Sc 3d lies far down, among the s bands, which pull its lower mark down to −8.5 eV, and can pull its centre too, which comes out at −2.58 eV, so neither is given as a value."]}, "run_times": {"this_property": ["Our DFT code, r²SCAN+rVV10 single point with density of states (6 atoms, 140 k-points, 1,155-point k-mesh for the density of states): 11 s on 16 vCPUs (Intel Xeon)."]}}